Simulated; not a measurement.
{"formula": "Ti3CoPt2", "space_group": "P4/mmm", "property": "relaxed structure and formation energy", "method": {"name": "r²SCAN", "program": "dft", "known_error": "On magnetic metals in our tests, it missed measured formation enthalpies by 0.08 eV per atom and volumes by 2% on average. Its competing phases and elements may have used any of our builds. Put on one zero, their energies agreed within 0.13 meV per atom in nine of ten, but about one magnetic run in fifty ended in another state."}, "notes": ["A learned potential took the relaxation's first steps, and DFT finished it. No distortion of lower symmetry was looked for, except any that an order of spins or orbitals brings, so the crystal may be unstable against one.", "The values with spin–orbit coupling rest on a further run, with no atom moved and the spins started along c. All the others leave it out.", "The hull is built from a list of measured and predicted phases of these elements, in the same method. Most of those were relaxed by a learned potential and then loosely by DFT, which in a few left the potential's cell as it was.", "In our tests the cohesive energies of 22 transition metals missed by 0.4 eV per atom on average, and a compound carries its elements' errors in proportion.", "The states at the Fermi level are averaged over about 0.1 eV.", "A label such as Ti1 counts that element's sites, in the structure's order.", "The formation energy is relative to ω-Ti (lower in r²SCAN than its usual form), ferromagnetic fcc Co (lower in r²SCAN than its usual form) and fcc Pt.", "Our list of phases has no other structure of this formula, so none was compared.", "r²SCAN puts the magnetic metals Cr, Fe and Co too low in energy beside many of their compounds, so one that has been made can seem unstable, most of all where that element is among its competing phases. In our tests, the formation energies of CoSb, Co₂P, Zr₂Co, HfCo₂, FeGe, FeSi and Cr₃Si lay about 0.1 to 0.2 eV per atom above measured ones, but those of Pt's alloys with Cr or Fe (CrPt₃, FePt, FePt₃ and Fe₃Pt) lay about as far below.", "r²SCAN can give a metal moments that are too large, or that the real one lacks, and can choose the wrong order."], "caution": "Some of these results are doubtful; see the notes after them.", "structure": {"cell": {"a": 2.894, "c": 10.559}, "sites": [["Ti", "1a", 0, 0, 0], ["Ti", "2g", 0, 0, 0.3547], ["Co", "1d", 0.5, 0.5, 0.5], ["Pt", "2h", 0.5, 0.5, 0.183]], "relaxed_in": "r²SCAN", "before_relaxation": {"source": "a calculated one from the Alexandria database", "space_group": "P4/mmm", "cell": {"a": 2.848, "c": 10.903}, "sites": [["Ti", "1a", 0, 0, 0], ["Ti", "2g", 0, 0, 0.3533], ["Co", "1d", 0.5, 0.5, 0.5], ["Pt", "2h", 0.5, 0.5, 0.1771]]}}, "values": {"formation_energy_eV_per_atom": -0.751, "energy_above_hull_meV_per_atom": 55, "cohesive_energy_eV_per_atom": 5.77, "band_gap_eV": 0.0, "states_at_fermi_level_per_eV_per_atom": 0.84, "unenhanced_sommerfeld_coefficient_mJ_per_K2_per_mol_of_atoms": 1.97, "density_g_per_cm3": 11.13, "volume_Å3_per_atom": 14.74, "magnetic_order": "ferromagnetic", "kind_of_order_is_decided_in_this_method": false, "net_moment_μB_per_formula_unit": 2.04, "formation_energy_with_spin_orbit_eV_per_atom": -0.744, "band_gap_with_spin_orbit_eV": 0.0, "states_at_fermi_level_with_spin_orbit_per_eV_per_atom": 0.85, "dimensions_of_bonding": 3, "is_polar": false, "nearest_neighbours_Å": {"Ti–Co": 2.56, "Ti–Pt": 2.73}, "neighbours": {"Ti1": "8 Pt at 2.82 Å and 4 Ti at 2.89 Å [cuboctahedron]", "Ti2": "4 Co at 2.56 Å, 4 Pt at 2.73 Å and 5 Ti (4 at 2.89 and 1 at 3.07 Å)", "Co": "8 Ti at 2.56 Å and 4 Co at 2.89 Å [distorted cuboctahedron]", "Pt": "8 Ti (4 at 2.73 and 4 at 2.82 Å) and 4 Pt at 2.89 Å [cuboctahedron]"}, "shortest_distances_of_other_pairs_Å": {"Co–Pt": 3.35}, "lowest_mixture_of_other_formulas": [{"formula": "TiPt", "space_group": "P2_1/m", "share_of_atoms": 0.667, "formation_energy_eV_per_atom": -1.005, "structure_is_by_analogy": true}, {"formula": "TiCo", "space_group": "Pm-3m", "share_of_atoms": 0.333, "formation_energy_eV_per_atom": -0.408, "structure_is_from": "the Materials Project"}], "energy_above_that_mixture_meV_per_atom": 55}, "notes_on_the_results": {"notes": ["The magnetic order is undecided, since the lowest states are too close to rank with confidence."]}, "run_times": {"relaxation_and_ground_state": ["The learned potential PET-OMat, first guess at the structure, which DFT may not use (6 atoms): 10 s on 4 vCPUs (AMD EPYC).", "r²SCAN single point, 9 runs: from 8 s (6 atoms, 128 k-points, spin-polarised) to 55 s (6 atoms, 1,152 k-points, spin-polarised) on 4 vCPUs (AMD EPYC), summing to 3.6 min.", "r²SCAN single point, 5 runs (spin-polarised): from 16 s (12 atoms, 256 k-points, light settings) to 90 s (24 atoms, 288 k-points) on 16 vCPUs (AMD EPYC), summing to 3.4 min.", "r²SCAN relaxation, 3 runs (spin-polarised): from 16 s (6 atoms, 484 k-points, 8 steps) to 91 s (24 atoms, 120 k-points, 8 steps) on 16 vCPUs (AMD EPYC), summing to 2.8 min.", "r²SCAN single point, 2 runs (spin-polarised, light settings): 20 s (12 atoms, 256 k-points) and 2.2 min (24 atoms, 128 k-points) on 16 vCPUs (AMD EPYC).", "r²SCAN single point with band energies (6 atoms, 1,152 k-points, bands at 241 k-points, spin-polarised): 21 s on 16 vCPUs (AMD EPYC).", "r²SCAN single point with density of states (6 atoms, 200 k-points, 1,600-point k-mesh for the density of states, spin-polarised): 31 s on 4 vCPUs (AMD EPYC).", "r²SCAN+SOC single point with density of states (6 atoms, 200 k-points, 1,600-point k-mesh for the density of states): 20 s on 16 vCPUs (AMD EPYC).", "Together these used 2.8 vCPU-hours."]}}